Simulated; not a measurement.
{"formula": "BaZr(BO3)2", "space_group": "R-3", "property": "large polarons", "method": {"name": "r²SCAN, by Fröhlich's model and Feynman's solution of it, from the band masses, the Born charges and the vibrations at Γ", "program": "dft", "known_error": "In our tests on six simple semiconductors and halides, the electrons' coupling lay within 20% of the value that follows from measurements in five (listed by Devreese, arXiv:cond-mat/0004497) and was half of it in CuCl (whose measured phonon we took from memory), and holes, edges of d or f bands and compounds of Pb, Bi or Po weren't tested."}, "notes": ["Masses are in electron masses, at the polar phonons' energy from each band edge, and α is the Fröhlich coupling. The model leaves out short-range forces, which can trap a carrier whatever its α.", "Here k is in the reciprocal vectors of the cell that is given.", "The remaining notes are on the crystal's structure and ground state.", "The gap in r²SCAN is typically 20 to 30% too narrow, by our tests."], "values": {"electron_frohlich_coupling": 5.03, "electron_polaron_binding_meV": 293, "electron_polaron_mass_m_e": 6.6, "hole_frohlich_coupling": 7.4, "hole_polaron_binding_meV": null, "hole_polaron_mass_m_e": null, "mean_longitudinal_polar_phonon_meV": 56}, "structure": {"cell": {"a": 5.182, "c": 16.957}, "sites": [["Ba", "3a", 0, 0, 0], ["Zr", "3b", 0, 0, 0.5], ["B", "6c", 0, 0, 0.2384], ["O", "18f", 0.0345, 0.4619, 0.9066]], "relaxed_in": "r²SCAN", "starting_structure": "a calculated one from the Alexandria database"}, "ground_state": {"method": "r²SCAN", "program": "dft", "energy_above_hull_meV_per_atom": 0, "magnetic_order": "none"}, "notes_on_the_results": {"notes": ["ε∞ is 3.28 and ε₀ is 13.5, and 1/ε∞ − 1/ε₀, as a mean over directions, is 0.232. The longitudinal polar modes that screen most lie between 13 and 172 meV. One mean stands for them only roughly.", "Electrons, at the zone-boundary point k = (0, 0, 1.5): the conductivity mass is 1.4, and α uses ⟨√m⟩² = 1.5. Summed over the polar modes, α is 5.03, and with a mean phonon of 54 meV the length √(ħ/2mω) is 6.8 Å. The polaron is bound by 293 meV, and its mass is 6.6. By direction and band, the masses run from about 1.1 to 3.4 or more, so one mass stands for them only roughly.", "Holes, at the zone-boundary point k = (0, 0, 1.5): the conductivity mass is 3.0, and α uses ⟨√m⟩² = 3.3. Summed over the polar modes, α is 7.40, and with a mean phonon of 54 meV the length √(ħ/2mω) is 4.6 Å. The polaron is bound by 468 meV, and its mass is 96. By direction and band, the masses run from about 2.2 to 9.4 or more, so one mass stands for them only roughly. The polaron's binding and mass count as no value, since so strongly coupled a carrier may well trap itself and hop, which a large polaron's model doesn't describe."]}, "run_times": {"this_property": ["r²SCAN DFPT Γ-point phonons, permittivity and Born charges with their ground state (10 atoms, 81 k-points, further k-points of its own for the field's response): 11 s on 16 vCPUs (AMD EPYC).", "r²SCAN single point with band energies (10 atoms, 81 k-points, bands at 77 k-points): 15 s on 4 vCPUs (Intel Xeon).", "Together these used 3.9 vCPU-minutes."]}}